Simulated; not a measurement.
{"material": "amorphous Si₆₂B₃₁Al₇ oxide", "family": "silicate glasses and oxynitrides", "design": {"base": "Si", "second": "B", "second_percent": 31, "third": "Al", "third_percent": 7, "fourth": null, "fourth_percent": 0, "nitrogen": 0}, "nominal_atomic_percent": {"Al": 2.49, "B": 11.03, "O": 64.41, "Si": 22.06}, "method": "One cell of this glass, which learned potentials quenched from the melt and DFT then relaxed. One cell's values scatter about the glass's. Springs kept the hot anions from pairing. So fast a quench leaves more disorder than a real glass has, and the composition may really crystallise or unmix. VASP then calculated the cells in r²SCAN+rVV10 at one k-point, without spin. A learned potential proposes how the ions follow a strain or a field, and directions in which it slides are pinned. That can leave one cell's modulus a fifth too high. The moduli are Voigt's averages, an upper bound. Neighbours are counted within 1.32 times the cation's usual distance to its three nearest anions, and their means are over the cations. The mean bond length averages each kind of bond's median. The formation energy is from the elements' crystals and molecules, with no correction. The electrons' responses are plain r²SCAN's. The spectrum is of independent electrons on a finer mesh, with the empty bands raised by HSE06's shift. Tauc's line is fitted where α is 30,000 to 200,000 per cm, and no gap is given where it ends well below the cells' lowest transitions. The index is at 633 nm, from ε∞ in a finite field, with that spectrum's dispersion.", "check_against_measurements": {"summary": "Against measurements on dense films and bulk glasses of oxides and oxynitrides, this method's mean error, and its root-mean-square error in a change, were: density 1% low and 5% (45 cases); Young's modulus 18% low and 21% (29 cases); index 1% high and 3% (34 cases); dielectric constant κ 3% low and 37% (76 cases); Tauc gap 13% low and 23% (31 cases, and 1 with no value). Over amorphous materials of all sorts, they were 1% high and 2% for 50 bond lengths, and 1% high and 13% for 53 coordination numbers. No formation energy or thermal conductivity was compared.", "properties": {"density": {"bar": "met", "least_change_taken_as_resolved": "12%"}, "Young's modulus": {"bar": "missed, with an error in a change of 21% (23% among films), against a bar of 11% and 64% for predicting no change", "least_change_taken_as_resolved": "26%"}, "refractive index": {"bar": "missed, with an error in a change of 4.1% among films, against a bar of 3.5% and 19% for predicting no change", "least_change_taken_as_resolved": "7%"}, "dielectric constant κ": {"bar": "missed, with an error in a change of 37% (45% among films), against a bar of 15% and 90% for predicting no change", "least_change_taken_as_resolved": "57%"}, "Tauc gap": {"bar": "missed, with an error in a change of 23%, against a bar of 9% and 39% for predicting no change", "least_change_taken_as_resolved": "26%"}, "mean bond length": {"bar": "missed, with an error in a change of 2.7% among films, against a bar of 2% and 22% for predicting no change", "least_change_taken_as_resolved": "4%"}, "mean coordination number": {"bar": "missed, with an error in a change of 13% (15% among films), against a bar of 10% and 69% for predicting no change", "least_change_taken_as_resolved": "17%"}}}, "atoms_in_the_cell": {"Al": 3, "B": 11, "O": 65, "Si": 22}, "density_g_per_cm3": 2.242, "youngs_modulus_gpa": 62.418, "mean_coordination": 3.694, "mean_bond_length_angstrom": 1.562, "formation_energy_ev_per_atom": -2.856, "bulk_modulus_gpa": 40.751, "shear_modulus_gpa": 25.073, "failures": [], "structure_from_the_learned_potential": {"cubic_cell_side_angstrom": 11.126, "positions_angstrom": {"Al": [[5.805, 7.74, 1.93], [10.663, 3.114, 5.319], [0.953, 0.158, 2.208]], "B": [[5.994, 2.312, 6.992], [5.403, 4.191, 8.682], [9.815, 2.879, 7.602], [9.11, 5.0, 8.274], [7.15, 9.926, 0.373], [1.149, 8.737, 4.581], [9.741, 5.327, 3.591], [3.713, 10.345, 8.26], [8.424, 4.825, 1.468], [1.221, 7.208, 8.014], [9.978, 7.706, 4.379]], "O": [[8.327, 6.085, 8.094], [0.344, 6.368, 0.259], [4.199, 3.546, 2.153], [0.679, 7.689, 9.163], [9.031, 5.579, 2.433], [1.701, 8.095, 7.118], [4.151, 8.034, 5.347], [6.129, 2.866, 0.536], [6.088, 3.242, 7.979], [7.822, 5.431, 0.394], [1.54, 1.73, 2.387], [3.219, 1.403, 4.352], [4.064, 4.382, 8.43], [2.743, 5.763, 10.316], [1.955, 7.804, 3.978], [4.558, 9.43, 7.654], [6.878, 7.325, 9.81], [4.116, 8.316, 2.608], [5.48, 6.463, 0.787], [1.307, 5.897, 7.647], [3.624, 3.307, 10.75], [8.515, 10.045, 0.237], [10.477, 10.752, 2.019], [2.434, 10.559, 7.792], [0.708, 1.992, 4.826], [9.92, 4.127, 4.172], [10.558, 0.447, 10.725], [8.776, 3.828, 7.698], [10.927, 8.69, 4.471], [10.975, 9.962, 7.466], [4.627, 10.659, 5.416], [2.124, 10.057, 2.178], [1.621, 9.804, 5.339], [10.323, 5.099, 8.954], [8.611, 8.675, 8.023], [1.587, 3.757, 9.121], [4.29, 1.091, 0.683], [10.235, 2.219, 8.752], [8.775, 10.65, 6.254], [2.207, 5.251, 1.712], [8.289, 1.279, 4.376], [2.305, 3.837, 3.897], [8.922, 0.003, 8.765], [8.333, 1.875, 10.59], [6.633, 8.999, 1.159], [5.768, 1.198, 3.791], [4.126, 11.082, 9.337], [4.037, 9.66, 0.37], [6.515, 8.88, 5.841], [8.712, 8.073, 4.667], [8.448, 3.461, 1.581], [10.354, 6.425, 4.164], [4.902, 2.123, 6.19], [10.985, 9.026, 0.138], [7.272, 10.112, 3.635], [2.377, 7.765, 0.802], [9.593, 2.066, 6.374], [11.098, 3.669, 6.996], [9.367, 7.39, 10.171], [3.856, 5.924, 3.625], [7.07, 1.474, 6.794], [7.53, 1.027, 1.871], [6.004, 4.89, 9.688], [6.334, 10.797, 10.779], [6.446, 7.573, 3.517]], "Si": [[3.015, 4.309, 9.657], [1.947, 2.249, 3.861], [4.725, 10.969, 10.846], [1.94, 6.256, 0.503], [3.195, 4.648, 2.829], [7.212, 0.575, 3.383], [10.064, 10.307, 0.529], [4.964, 9.237, 6.089], [10.899, 7.602, 10.503], [8.37, 1.051, 5.962], [7.61, 2.291, 0.841], [8.277, 7.429, 8.998], [6.505, 6.016, 10.751], [1.362, 9.677, 6.951], [4.546, 2.702, 0.791], [3.078, 9.021, 1.469], [3.542, 7.475, 3.981], [7.247, 8.654, 4.39], [9.358, 10.057, 7.646], [0.551, 4.595, 8.222], [9.501, 1.171, 9.725], [4.646, 1.071, 4.955]]}}, "structure_relaxed_by_dft": {"cubic_cell_side_angstrom": 11.122, "positions_angstrom": {"Al": [[5.806, 7.738, 1.934], [10.669, 3.094, 5.316], [0.949, 0.162, 2.215]], "B": [[5.987, 2.305, 6.99], [5.404, 4.187, 8.688], [9.812, 2.876, 7.597], [9.104, 4.999, 8.269], [7.15, 9.92, 0.374], [1.155, 8.747, 4.57], [9.744, 5.315, 3.603], [3.709, 10.356, 8.263], [8.43, 4.83, 1.465], [1.227, 7.21, 8.012], [9.981, 7.705, 4.38]], "O": [[8.322, 6.087, 8.089], [0.337, 6.366, 0.269], [4.201, 3.546, 2.163], [0.694, 7.687, 9.169], [9.031, 5.579, 2.443], [1.692, 8.103, 7.11], [4.158, 8.031, 5.355], [6.132, 2.866, 0.536], [6.079, 3.223, 7.99], [7.818, 5.446, 0.4], [1.528, 1.741, 2.376], [3.219, 1.387, 4.323], [4.063, 4.39, 8.441], [2.734, 5.755, 10.33], [1.965, 7.809, 3.977], [4.558, 9.442, 7.656], [6.868, 7.331, 9.805], [4.122, 8.324, 2.616], [5.469, 6.463, 0.794], [1.316, 5.896, 7.648], [3.627, 3.305, 10.757], [8.516, 10.043, 0.229], [10.467, 10.765, 2.018], [2.429, 10.562, 7.791], [0.712, 1.965, 4.829], [9.924, 4.109, 4.175], [10.56, 0.437, 10.706], [8.771, 3.823, 7.696], [10.929, 8.694, 4.452], [10.966, 9.963, 7.455], [4.629, 10.653, 5.406], [2.115, 10.057, 2.191], [1.623, 9.818, 5.331], [10.324, 5.1, 8.941], [8.61, 8.673, 8.014], [1.585, 3.753, 9.123], [4.292, 1.089, 0.701], [10.24, 2.215, 8.744], [8.766, 10.646, 6.236], [2.199, 5.237, 1.727], [8.281, 1.29, 4.366], [2.306, 3.828, 3.913], [8.911, 0.009, 8.747], [8.334, 1.87, 10.576], [6.643, 8.986, 1.162], [5.761, 1.196, 3.771], [4.12, 11.095, 9.341], [4.021, 9.659, 0.371], [6.522, 8.882, 5.849], [8.713, 8.079, 4.658], [8.462, 3.463, 1.559], [10.347, 6.414, 4.188], [4.898, 2.112, 6.18], [10.983, 9.022, 0.141], [7.269, 10.114, 3.631], [2.378, 7.753, 0.831], [9.589, 2.064, 6.367], [11.097, 3.673, 6.981], [9.367, 7.388, 10.155], [3.856, 5.922, 3.63], [7.065, 1.468, 6.783], [7.536, 1.025, 1.858], [6.01, 4.891, 9.688], [6.325, 10.788, 10.782], [6.437, 7.578, 3.524]], "Si": [[3.012, 4.304, 9.665], [1.945, 2.241, 3.858], [4.715, 10.968, 10.847], [1.932, 6.249, 0.521], [3.193, 4.643, 2.843], [7.211, 0.58, 3.371], [10.062, 10.303, 0.527], [4.968, 9.239, 6.094], [10.898, 7.599, 10.499], [8.365, 1.052, 5.952], [7.616, 2.292, 0.831], [8.268, 7.433, 8.992], [6.499, 6.021, 10.751], [1.359, 9.688, 6.943], [4.549, 2.7, 0.803], [3.075, 9.02, 1.482], [3.551, 7.476, 3.987], [7.248, 8.658, 4.392], [9.347, 10.057, 7.63], [0.558, 4.589, 8.212], [9.502, 1.166, 9.712], [4.644, 1.066, 4.938]]}}, "run_times": ["melt and quench on the learned potential PET-MAD-S 1.6 (with VASP's single points, to correct its pressure), 6 runs (96 to 104 atoms): 6,424 to 7,349 s each on 4 vCPUs (AMD EPYC).", "r²SCAN+rVV10 relaxation in VASP, 6 runs (96 to 104 atoms): 205 to 749 s each on 16 vCPUs (AMD EPYC, Intel Xeon).", "r²SCAN response to a field in VASP, 4 runs (96 to 104 atoms): 765 to 1,989 s each on 16 vCPUs (AMD EPYC, Intel Xeon).", "r²SCAN response to a field in VASP (again, by damped steps, as the Born charges had missed their sum rule), 3 runs (96 to 104 atoms): 1,339 to 2,647 s each on 16 vCPUs (AMD EPYC).", "r²SCAN+rVV10 force constants in VASP, 4 runs (96 to 104 atoms): 417 to 549 s each on 16 vCPUs (AMD EPYC, Intel Xeon).", "r²SCAN+rVV10 elastic constants in VASP, 6 runs (96 to 104 atoms): 578 to 1,846 s each on 16 vCPUs (AMD EPYC, Intel Xeon).", "HSE06 levels in VASP, 4 runs (96 to 104 atoms): 119 to 214 s each on 16 vCPUs (AMD EPYC, Intel Xeon).", "r²SCAN optical spectrum in VASP, 4 runs (96 to 104 atoms): 391 to 707 s each on 16 vCPUs (AMD EPYC, Intel Xeon)."]}